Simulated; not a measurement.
{"formula": "OsCd2H6", "space_group": "Fm-3m", "property": "spin–orbit splittings at the band edges", "method": {"name": "r²SCAN with spin–orbit coupling", "program": "dft", "known_error": "In our tests on 11 semiconductors with no atom heavier than tellurium, r²SCAN's split-off energies were typically 5% under the measured ones (in Carrier and Wei, arXiv:cond-mat/0403409), while its gaps are usually too narrow, and its spin splittings have had only one test against measurement (Sakano et al., arXiv:1205.3005)."}, "notes": ["The bands, and so the gap, were made self-consistent with spin–orbit coupling, with no atom moved.", "The crystal has an inversion, which with time reversal keeps every level twofold, so no band's spins are split.", "Coordinates of k are in the reciprocal axes of the conventional cell.", "The remaining notes are on the crystal's structure and ground state.", "The gap in r²SCAN is typically 20 to 30% too narrow, by our tests.", "With spin–orbit coupling a gap in r²SCAN is usually too narrow, so it needn't be nearer the real one than the gap without."], "structure": {"cell": {"a": 6.925}, "sites": [["Os", "4a", 0, 0, 0], ["Cd", "8c", 0.25, 0.25, 0.25], ["H", "24e", 0.2441, 0, 0]], "relaxed_in": "r²SCAN", "starting_structure": "a calculated one from the Open Quantum Materials Database"}, "values": {"r²SCAN_gap_without_the_coupling_eV": 2.95, "r²SCAN_gap_with_the_coupling_eV": 2.76, "valence_top_at": "near k = (0.67, 0, 0)", "conduction_bottom_at": "L", "valence_spin_splitting_meV": 0, "valence_spin_splitting_coefficient_α_eV_Å": 0, "conduction_spin_splitting_meV": 0, "conduction_spin_splitting_coefficient_α_eV_Å": 0}, "ground_state": {"method": "r²SCAN", "program": "dft", "energy_above_hull_meV_per_atom": 0, "magnetic_order": "none"}, "notes_on_the_results": {"notes": ["Without the coupling, neither edge is a threefold level that lies clear of the other bands, so no split-off energy is given."]}, "run_times": {"this_property": ["r²SCAN+SOC single point with band energies (9 atoms, 5×5×5 k-mesh, with a search for the band edges over many further k-points): 2 s on 16 vCPUs (AMD EPYC)."]}}